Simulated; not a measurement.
{"formula": "Zr4Fe", "space_group": "I4/m", "property": "magnetic moments under pressure", "method": {"name": "r²SCAN, from cells of slightly less and more volume with the shape and atoms relaxed, at 0 K", "program": "our DFT code", "known_error": "In our tests of r²SCAN on three strongly magnetic metals, the net moment's fall with pressure was within 12% of the measured one in two of them, but three times too small in YFe₂, and in 29 crystals whose d ln m/d ln V was 1 or more, another meta-GGA found no magnetic order in half, and typically differed by a factor of two in the rest."}, "notes": ["The remaining notes are on the crystal's structure and ground state.", "r²SCAN puts the magnetic metals Cr, Fe and Co too low in energy beside many of their compounds, so one that has been made can seem unstable, most of all where that element is among its competing phases.", "r²SCAN can give a metal moments that are too large, or that the real one lacks, and can choose the wrong order."], "values": {"log_moment_slope_with_log_volume": 2.54, "hydrostatic_bulk_modulus_GPa": 96.3}, "structure": {"cell": {"a": 7.883, "c": 3.303}, "sites": [["Zr", "8h", 0.2292, 0.4178, 0], ["Fe", "2a", 0, 0, 0]], "relaxed_in": "r²SCAN", "starting_structure": "a calculated one from the Alexandria database"}, "ground_state": {"method": "r²SCAN", "program": "our DFT code", "energy_above_hull_meV_per_atom": 85, "magnetic_order": "antiferromagnetic"}, "repeats": [{"of": "a calculation under pressure", "report": ["This is VASP's calculation of the response to pressure, in r²SCAN, after the crystal was relaxed again.", "Under pressure: with 2% less and more volume (steps of 0.02 in ln V), and the shape and atoms relaxed, in the same magnetic order, the pressure changes by +2.12 and −1.75 GPa, which is a bulk modulus of 96.7 GPa.", "The integral of the spin density's size, which is 0.56 μB per atom, changes by −4.57% when squeezed and by +5.32% when stretched, so d ln m/d ln V is 2.47.", "To allow for noise, this repeat takes a kink 1.5 times as large as a first run would. It may leave a strained cell's shape less fully relaxed."], "run_times": {"this_calculation": ["The learned potential PET-OMat, finite-difference Hessian to precondition DFT's relaxation, 4 runs (10 atoms): 10 to 23 s each on 4 vCPUs (AMD EPYC), summing to 73 s."]}}], "notes_on_the_results": {"notes": ["With 2% less and more volume (steps of 0.02 in ln V), and the shape and atoms relaxed, in the same magnetic order, the pressure changes by +2.00 and −1.85 GPa, which is a bulk modulus of 96.3 GPa. Each 1% of volume changes a by 0.36% and c by 0.28%.", "The integral of the spin density's size, which is 0.56 μB per atom, changes by −4.82% when squeezed and by +5.33% when stretched, so d ln m/d ln V is 2.54."]}, "run_times": {"this_property": ["Our DFT code, r²SCAN relaxation in a fixed cell, 5 runs (10 atoms, 450 k-points, spin-polarised): from 16 s to 36 s (both of those: 3 steps) on 16 vCPUs, summing to 1.9 min."]}}